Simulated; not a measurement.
{"molecule": "SiMeF", "what": "The cross section and rate for the ionisation of fluoro(methyl)silicon by electrons, with its polarisability, in the gas", "formula": "CH3FSi", "ligands": {"Me": "methyl"}, "about": "Each species is calculated as one molecule in vacuum, in its lowest form found. Molecules are chosen to fill series, and some have never been made.", "series": ["The ions of MMeF, in the gas", "The ions of SiFX, in the gas", "The ions of SiMeX, in the gas", "The ions of SiMeₙF, in the gas", "The ions of SiMe₂₋ₙFₙ, in the gas", "The ions of SiMeFₙ, in the gas"], "method": {"structure": "The lowest form found of the neutral, a singlet, from starts that the learned potential OrbMol-v2 proposed. It was relaxed in ωB97X-D3(BJ), in PySCF.", "cross_section": "The binary-encounter-Bethe (BEB) model of Kim and Rudd (Phys. Rev. A 50, 3954), a formula with no fitted constant, on the binding and kinetic energies of Hartree–Fock orbitals from PySCF 2.15.1. Those are in def2-TZVP. The level with the largest share (96%) of the orbital that ωB97X-D3(BJ)'s ion lacks is moved to ωB97M-V's vertical ionisation energy, as is any that lies above that, and the others keep Hartree–Fock's energies, which are often too deep. The rates depend strongly on those levels, so they're rougher than the peak. It's the total over all the ions that a collision gives, but leaves out excitation followed by autoionisation. Orbitals of like energies are listed together. Atoms beyond Ne have that basis uncontracted, and SBKJC core potentials, after Huo and Kim (Chem. Phys. Lett. 319, 576). Ionisation from those cores is left out.", "on_G₀W₀'s_levels": "The same sum, on ωB97X-D3(BJ)'s orbitals in that basis, with their binding energies from PySCF's G₀W₀ (density-fitted, by analytic continuation), and with no level moved. Each estimates a band of the photoelectron spectrum, without spin–orbit coupling, though beyond about 20 eV a real band often breaks up into satellites. Levels that DFT puts deeper than 40 eV only keep DFT's energies, and are marked so. A level's make-up is Löwdin's, in the free atoms' orbitals.", "dipole_and_polarisability": "ωB97M-V without its VV10 term, in PySCF, with all electrons in x2c-TZVPPall and diffuse functions. The polarisability is the electronic part alone, from the dipole in small static fields."}, "checks_against_measurements": ["On 13 measured peak cross sections of main-group molecules (etchants, CO2 and halides of Si, Ga, Ge and Sn), BEB on Hartree–Fock's levels is off by a mean of 1.54 Å² (20.6%), and it misses the limits that were set beforehand (20% in values, 50% in their differences, and 85% of those with the right sign). Its mean signed error is -9.8%, and its largest is 3.71 Å². Its differences between related molecules are 38% off, and 10 of the 11 that are clearly not zero have the right sign. On those 13, BEB on G₀W₀'s levels is off by 22.7%, and misses the limits too. On 7 more (alcohols, oxides of nitrogen and C2H2), which are too few to judge, the two are off by 12.5% and 20.6%, or 16.1% and 19.5% with a rough value for SiMe4.", "The rates, and the cross sections away from the peak, aren't checked.", "On 240 measured photoelectron bands up to 20 eV, of 50 small closed-shell molecules with no metal (matched in order), G₀W₀ is off by a mean of 0.24 eV (1.6%) and at most 1.0 eV, which passes the limit of 3% that was set beforehand. On 58 measured first bands of closed shells, many with heavy atoms, G₀W₀ is off by a mean of 0.15 eV (1.3%) and at most 0.5 eV, which passes the limit of 3% that was set beforehand. Radicals' aren't checked.", "On 16 measured polarisabilities (of hydrides, halides, three metallocenes and OsO4), ωB97M-V is off by a mean of 0.31 Å³ (3.6%), which passes the limit of 6% that was set beforehand, as do its trends. It had no case like this one, so this counts as unchecked."], "vertical_ionisation_energy_eV": {"ωB97M-V": 9.07, "PBE0-D3(BJ)": 8.95, "r²SCAN-D4": 8.83, "B2GP-PLYP-D3(BJ)": 9.01, "CCSD(T)": 9.18}, "Hartree–Fock_orbitals_[binding_eV,kinetic_eV,electrons]": [[9.1, 21.0, 2, "moved to the ionisation energy"], [14.5, 33.2, 2], [15.3, 26.3, 4], [17.8, 77.2, 4], [20.1, 67.6, 2], [26.0, 32.0, 2], [42.9, 102.7, 2], [305.0, 435.8, 2], [715.1, 1013.4, 2]], "BEB_cross_section_Å²": {"10 eV": 0.198, "12 eV": 0.628, "15 eV": 1.19, "20 eV": 2.62, "30 eV": 4.82, "50 eV": 6.58, "70 eV": 6.97, "100 eV": 6.79, "200 eV": 5.43, "500 eV": 3.23, "1000 eV": 1.97}, "its_peak": {"eV": 74, "Å²": 6.97}, "BEB_rate_coefficient_for_Maxwellian_electrons_m³_per_s": {"kT = 2 eV": {"value": 2.8e-16, "with_the_methods'_highest_and_lowest_ionisation_energies": [2.6e-16, 3.3e-16]}, "kT = 3 eV": {"value": 1.9e-15, "with_the_methods'_highest_and_lowest_ionisation_energies": [1.8e-15, 2.1e-15]}, "kT = 5 eV": {"value": 1e-14, "with_the_methods'_highest_and_lowest_ionisation_energies": [1e-14, 1.1e-14]}, "kT = 10 eV": {"value": 5e-14, "with_the_methods'_highest_and_lowest_ionisation_energies": [4.9e-14, 5.2e-14]}}, "on_G₀W₀'s_levels": {"G₀W₀_levels_[binding_eV,kinetic_eV,electrons,make-up]": [[9.2, 24.8, 2, "37% Si 3p, 30% Si 3s"], [13.7, 42.7, 2, "39% C 2p, 28% F 2p"], [14.5, 33.4, 4, "50% C 2p, 29% H 1s"], [15.8, 68.4, 4, "76% F 2p"], [18.1, 62.0, 2, "67% F 2p"], [22.9, 32.6, 2, "51% C 2s, 35% H 1s"], [36.8, 102.9, 2, "87% F 2s"], [279.1, 435.4, 2, "99% C 1s", "DFT's"], [673.4, 1012.9, 2, "100% F 1s", "DFT's"]], "BEB_cross_section_Å²": {"10 eV": 0.151, "12 eV": 0.534, "15 eV": 1.14, "20 eV": 2.76, "30 eV": 5.12, "50 eV": 7.03, "70 eV": 7.46, "100 eV": 7.3, "200 eV": 5.87, "500 eV": 3.49, "1000 eV": 2.13}, "its_peak": {"eV": 76, "Å²": 7.48}, "BEB_rate_coefficient_for_Maxwellian_electrons_m³_per_s": {"kT = 2 eV": 2.5e-16, "kT = 3 eV": 1.8e-15, "kT = 5 eV": 1e-14, "kT = 10 eV": 5.2e-14}, "agreement": "Its first level, at 9.19 eV, is 1% above ωB97M-V's vertical ionisation energy. Its peak is 7% above that on Hartree–Fock's levels, and its rate at kT = 3 eV is 5% below theirs."}, "in_ωB97M-V": {"dipole_moment_D": 1.55, "mean_polarisability_Å³": 6.75}, "atoms_in_ωB97X-D3(BJ)_Å": "Si 0.000 0.000 0.000; C -0.200 1.107 -1.514; H -1.247 1.293 -1.763; H 0.295 0.646 -2.378; H 0.300 2.067 -1.336; F 1.624 -0.044 0.043", "run_times": ["ωB97X-D3(BJ) relaxations of a neutral species, with its vibrations, and its single points in four functionals and with spin–orbit coupling, and its ions at that structure, its Hartree–Fock orbitals and its dipole in small fields, in PySCF (6 atoms): 168 s on 4 vCPUs (AMD EPYC).", "a repeat of a neutral's Hartree–Fock orbitals, in PySCF (6 atoms): 6 s on 16 vCPUs (Intel Xeon).", "ωB97X-D3(BJ) single points of a neutral and its cation, with the neutral's Hartree–Fock orbitals and G0W0 levels, in PySCF (6 atoms): 11 s on 4 vCPUs (AMD EPYC)."]}